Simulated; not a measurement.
{"formula": "LaRuPO", "space_group": "P4/nmm", "property": "electric field gradients and quadrupole couplings", "method": {"name": "r²SCAN", "program": "dft", "known_error": "In our tests on 74 crystals, 83 quadrupole couplings of various elements lay typically 10% from the measured ones, and within 25% four times in five, though small ones can be far off."}, "notes": ["The gradients are for atoms at rest. Vzz is the tensor's principal value of largest size. A coupling is the size of eQVzz/h, for the isotope's tabulated quadrupole moment Q (Stone, IAEA, INDC(NDS)-0833, 2021)."], "caution": "Some of these results are doubtful; see the notes after them.", "values": {"sites": {"La": {"Vzz_1e21_V_per_m2": 1.51, "asymmetry": 0.0, "Vzz_axis": "along c", "isotope": "139La", "quadrupole_coupling_size_MHz": 7.54, "highest_NQR_line_MHz": 1.62}, "Ru": {"Vzz_1e21_V_per_m2": 5.12, "asymmetry": 0.0, "isotope": "101Ru", "quadrupole_coupling_size_MHz": 57.0, "highest_NQR_line_MHz": 17.1}, "P": {"Vzz_1e21_V_per_m2": -2.63, "asymmetry": 0.0}, "O": {"Vzz_1e21_V_per_m2": 0.81, "asymmetry": 0.0, "isotope": "17O", "quadrupole_coupling_size_MHz": 0.502, "highest_NQR_line_MHz": 0.15}}}, "structure": {"origin_choice": 2, "cell": {"a": 4.043, "c": 8.524}, "sites": [["La", "2c", 0.25, 0.25, 0.3553], ["Ru", "2a", 0.75, 0.25, 0], ["P", "2c", 0.25, 0.25, 0.8653], ["O", "2b", 0.75, 0.25, 0.5]], "relaxed_in": "r²SCAN", "starting_structure": "a calculated one, made by putting other elements into a structure from the Materials Project or the Crystallography Open Database and relaxing it with the learned potential PET-OMat"}, "ground_state": {"method": "r²SCAN", "program": "dft", "energy_above_hull_meV_per_atom": 0, "magnetic_order": "none"}, "notes_on_the_results": {"notes": ["At Ru, P and O, a coarser mesh of k-points may change the gradient by up to a quarter, or by 0.04 × 10²¹ V/m² where it is small."]}, "run_times": {"this_property": ["r²SCAN single point with electric field gradients (8 atoms, 2,744 k-points): 13 s on 16 vCPUs (AMD EPYC).", "r²SCAN single point with electric field gradients (8 atoms, 1,280 k-points): 20 s on 4 vCPUs (AMD EPYC).", "Together these used 4.8 vCPU-minutes."]}}